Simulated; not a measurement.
{"formula": "SrAs2O6", "space_group": "P6_3/mcm", "property": "surface energy and band edges", "of": {"face": "(1 0 -1 0)", "termination": "2 O, with As at 0.21 Å beneath it as cut"}, "method": {"name": "r²SCAN on a slab, with HSE06 for the band edges that are marked so", "program": "dft", "known_error": "In our tests on ten faces, ionisation energies were on average 0.4 eV off in HSE06 and 0.8 in r²SCAN, and up to 1.1 and 1.7 too low (MgO), and seven faces' affinities 0.3 and 0.4 eV off on average, and up to 0.9 and 1.2; the surface energy is untested."}, "notes": ["The band edges are the crystal's own, and leave out the face's states in the gap.", "The cut breaks 15.0 As–O (1.84 Å) bonds per nm², for the two new faces together.", "The slab is bare and stoichiometric. A learned potential (PET-OMat) chose its cut and starting positions, from which r²SCAN relaxed it, with its middle held. A reconstruction may have been missed.", "The remaining notes are on the crystal's structure and ground state.", "The gap in r²SCAN is typically 20 to 30% too narrow, by our tests."], "values": {"surface_energy_J_per_m2": 0.9, "ionisation_energy_eV": 9.1, "electron_affinity_eV": 4.71, "ionisation_energy_hse06_eV": 9.96, "electron_affinity_hse06_eV": 4.39, "gap_at_face_eV": 3.79, "filled_surface_states_above_valence_top_eV": 0.6, "tensile_surface_stress_averaged_over_directions_N_per_m": 1.5, "outer_atoms_move_out_from_slab_middle_A": {"O": 0.34}}, "structure": {"cell": {"a": 4.868, "c": 10.926}, "sites": [["Sr", "2a", 0, 0, 0.25], ["As", "4d", "1/3", "2/3", 0], ["O", "12k", 0.3826, 0, 0.0949]], "relaxed_in": "r²SCAN", "starting_structure": "a calculated one from the Materials Project", "slab": {"atoms": 90, "thickness_A": 21.1, "surface_cell": {"a": 4.87, "b": 10.93, "gamma": 90.0}}}, "ground_state": {"method": "r²SCAN", "program": "dft", "energy_above_hull_meV_per_atom": 0, "magnetic_order": "none"}, "notes_on_the_results": {"notes": ["Another cut of this face gives 0.97 J/m²."]}, "run_times": {"this_property": ["The learned potential PET-OMat, first guess at the structure, which DFT may not use (18 atoms): 10 s on 4 vCPUs (Intel Xeon).", "The learned potential PET-OMat, screening and relaxations of candidate slabs, 3 runs (at most 128 atoms): from 2.4 min (1 face) to 10 min (14 faces) on 16 vCPUs (AMD EPYC), summing to 15 min.", "r²SCAN relaxation in a fixed cell, 8 runs (8 k-points, cell with vacuum): from 34 s (54 atoms, 5 steps) to 2.2 min (90 atoms, 5 steps) on 16 vCPUs, summing to 9.2 min.", "r²SCAN single point, 11 runs (cell with vacuum): from 14 s (72 atoms, 3 k-points) to 83 s (108 atoms, 10 k-points) on 16 vCPUs (Intel Xeon), summing to 7.1 min.", "r²SCAN single point, 4 runs: from 26 s (18 atoms, 60 k-points) to 51 s (54 atoms, 6 k-points, cell with vacuum) on 4 vCPUs (Intel Xeon), summing to 2.6 min.", "r²SCAN single point with band energies, 4 runs (10 k-points, cell with vacuum): from 68 s (90 atoms, bands at 18 k-points) to 3.7 min (108 atoms, bands at 18 k-points) on 16 vCPUs (Intel Xeon), summing to 9.8 min.", "r²SCAN single point with band energies, 2 runs (18 atoms, bands at 1 k-point): 10 s (50 k-points) and 15 s (32 k-points) on 4 vCPUs (Intel Xeon).", "HSE06 single point with band energies (18 atoms, 32 k-points, bands at 2 k-points): 17 s on 16 vCPUs (AMD EPYC).", "HSE06 single point, 4 runs (cell with vacuum): from 86 s to 5.1 min (both of those: 54 atoms, 6 k-points) on 16 vCPUs (Intel Xeon), summing to 11 min.", "Together these used 14 vCPU-hours.", "These runs were for 4 cuts of its faces together."]}}